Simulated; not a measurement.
{"formula": "Cr5B2P", "space_group": "I4/mcm", "property": "phonon-limited electrical resistivity", "method": {"name": "An attempt at harmonic phonons and their coupling to each spin's electrons by linear response in PBEsol, without spin–orbit coupling", "program": "dft", "known_error": "It leaves out magnons and disorder of the spins, and in our tests it gave 0.24 to 0.79 times the measured resistivities of seven magnets that are ordered at 300 K, and Fe's current a polarisation of 21%, against 77% measured in a film (arXiv:2412.20531)."}, "notes": ["It's in PBEsol since we don't run r²SCAN's linear response on magnets.", "The remaining notes are on the crystal's structure and ground state.", "r²SCAN puts the magnetic metals Cr, Fe and Co too low in energy beside many of their compounds, so one that has been made can seem unstable, most of all where that element is among its competing phases.", "r²SCAN can give a metal moments that are too large, or that the real one lacks, and can choose the wrong order."], "caution": "The crystal's structure or ground state is in some doubt; see the notes after the results.", "structure": {"cell": {"a": 5.594, "c": 10.284}, "sites": [["Cr", "4c", 0, 0, 0], ["Cr", "16l", 0.171, 0.671, 0.138], ["B", "8h", 0.3835, 0.8835, 0], ["P", "4a", 0, 0, 0.25]], "relaxed_in": "r²SCAN", "starting_structure": "a calculated one from the Materials Project"}, "values": {"resistivity_300K_microohm_cm": null}, "ground_state": {"method": "r²SCAN", "program": "dft", "energy_above_hull_meV_per_atom": 11, "magnetic_order": "ferrimagnetic", "kind_of_order_is_decided_in_this_method": false}, "notes_on_the_results": {"notes": ["No value is given. PBEsol loses its moments, so the response would be of another state than the ground state's. Either state may be the real one.", "The remaining notes are on the crystal's structure and ground state.", "The magnetic order is undecided, since the lowest states are too close to rank with confidence."]}, "run_times": {"this_property": ["PBEsol single point, 3 runs (16 atoms): from 6 s (75 k-points, spin-polarised) to 21 s (600 k-points) on 4 vCPUs (AMD EPYC), summing to 47 s.", "PBEsol relaxation (16 atoms, 245 k-points, 6 steps): 10 s on 4 vCPUs (AMD EPYC).", "Together these used 3.8 vCPU-minutes."]}}